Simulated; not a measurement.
{"formula": "K2MgH2F2", "space_group": "I4/mmm", "property": "spin–orbit splittings at the band edges", "method": {"name": "r²SCAN with spin–orbit coupling", "program": "dft", "known_error": "In our tests on 11 semiconductors with no atom heavier than tellurium, r²SCAN's split-off energies were typically 5% under the measured ones (in Carrier and Wei, arXiv:cond-mat/0403409), while its gaps are usually too narrow, and its spin splittings have had only one test against measurement (Sakano et al., arXiv:1205.3005)."}, "notes": ["The bands, and so the gap, were made self-consistent with spin–orbit coupling, with no atom moved.", "The crystal has an inversion, which with time reversal keeps every level twofold, so no band's spins are split.", "Coordinates of k are in the reciprocal axes of the conventional cell.", "The remaining notes are on the crystal's structure and ground state.", "The gap in r²SCAN is typically 20 to 30% too narrow, by our tests."], "structure": {"cell": {"a": 3.916, "c": 13.29}, "sites": [["K", "4e", 0, 0, 0.3508], ["Mg", "2a", 0, 0, 0], ["H", "4c", 0, 0.5, 0], ["F", "4e", 0, 0, 0.1518]], "relaxed_in": "r²SCAN", "starting_structure": "a calculated one from the Alexandria database"}, "values": {"r²SCAN_gap_without_the_coupling_eV": 4.01, "r²SCAN_gap_with_the_coupling_eV": 4.01, "valence_top_at": "Γ", "conduction_bottom_at": "zone-boundary point k = (0, 0, 1)", "valence_spin_splitting_meV": 0, "valence_spin_splitting_coefficient_α_eV_Å": 0, "conduction_spin_splitting_meV": 0, "conduction_spin_splitting_coefficient_α_eV_Å": 0}, "ground_state": {"method": "r²SCAN", "program": "dft", "energy_above_hull_meV_per_atom": 22, "magnetic_order": "none"}, "notes_on_the_results": {"notes": ["Without the coupling, neither edge is a threefold level that lies clear of the other bands, so no split-off energy is given."]}, "run_times": {"this_property": ["r²SCAN+SOC single point with band energies (7 atoms, 100 k-points, with a search for the band edges over many further k-points): 6 s on 16 vCPUs (Intel Xeon)."]}}